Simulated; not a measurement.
{"material": "amorphous SiO₂/largely crystalline HfO₂ with an oxide layer of 75% Ac and 25% Mg", "family": "dipole layers between amorphous silica and largely crystalline hafnia", "design": {"dopant": "Mg", "codopant": "Ac", "share": 75}, "added_cations_1e14_per_cm2": {"Ac": 5.44, "Mg": 1.81}, "method": "Learned potentials made this structure. NEP89 quenched the two films, and PET-MAD relaxed them, and then, with every mass set to 25 u, melted the middle of the stack at 5000 K, held it at 3200 K for 4.5 ps, cooled it to 1400 K in 9 ps and then to 100 K, and relaxed it. r²SCAN at 500 eV (PAW, Γ point, dipole correction) then relaxed it for up to 12 steps, towards 0.12 eV/Å. Atoms tagged 0 stayed where the potentials put them, and those tagged 2 moved as one body. The undoped stacks' and crystalline oxides' values were calculated beforehand in the DFT code, with the same PAW files. A threshold shift is the vacuum step of a blank, which is the same stack with a layer of HfO₂, less this stack's.", "check_against_measurements": "This method missed its check: for six elements, differences between mean shifts were 0.32 V off, where 0.25 was allowed and predicting no change gives 0.44. That supports a large change's direction, and not its size. The other quantities are unchecked. No measured shift was compared for Ac.", "limits": "There is no silicon channel, gate metal or fixed charge, and the layer was put at the interface by hand. The potentials have no explicit long-range electrostatics. PET-MAD's energies favour large dipoles more than r²SCAN's do, so it probably exaggerates differences between layers. The slab's free faces can set its gap. The melt's height is fixed by an assumed volume for each oxide, which the added thickness mostly repeats.", "note": "This is one small glass. Its step scatters from glass to glass by 0.6 to 1.2 V, depending on the layer, so only the mean of many is a prediction. A state's shares are as the DFT code divides it among the atoms, and another division would give other shares.", "zero_of_the_shifts": "The blank only adds HfO₂ to HfO₂, which should shift nothing, yet its vacuum step lies 0.26 ± 0.05 V from that of the stack with no layer, for an unknown cause. So the zero of these shifts is unsure by about that much, and those from the blank were mostly more negative than the measured ones.", "threshold_shift_of_all_cells_V": {"mean": -0.437, "standard_error": 0.076, "cells": 127, "mean_from_the_stack_with_no_layer": -0.168}, "r2SCAN": {"vacuum_step_hafnia_less_silica_eV": -2.384, "slab_gap_eV": 3.882, "highest_filled_state_shares": {"O": 0.93, "Si": 0.0, "Hf": 0.01, "Mg": 0.01, "Ac": 0.05}, "lowest_empty_state_shares": {"O": 0.39, "Si": 0.0, "Hf": 0.61, "Mg": 0.0, "Ac": 0.0}, "threshold_shift_V": 0.488, "largest_force_left_eV_per_angstrom": 0.391, "dopants": {"Ac": {"effective_coordination_number": 5.87, "oxygen_bond_angstrom": 2.557, "share_of_its_oxygens_on_Si": 0.64, "share_of_its_oxygens_on_Hf": 0.46}, "Mg": {"effective_coordination_number": 4.22, "oxygen_bond_angstrom": 1.986, "share_of_its_oxygens_on_Si": 0.67, "share_of_its_oxygens_on_Hf": 0.22}}, "Si_O_Si_bridges": 40, "oxygens_on_one_Si": 16, "O_O_bonds": 0}, "structure_from_the_learned_potentials": {"cell_angstrom": [10.5, 10.5, 29.0], "elements": "O O O O Si Si O Si Si Si Si O O Si O O O O Si O O O Si O O O Si Si O Si Si Si Si O O O O Si O O O Si O Si O O O O Si O O O O O O Si Si O Si O O O O O Si O O O O Si O O Hf O O O O O O O O O O O O O O Hf O Hf O Hf O O Hf O O O O O Hf Hf O Hf O O O O O Hf O Hf Hf Hf O Hf O Hf O Hf O O O O O O Hf Hf Hf O Hf O O O Hf Hf Hf O O O O Hf Hf O O O O Mg O O Ac Ac O O Mg Ac Ac Ac O O Ac O O", "tags": "1110011010111111010010010010010001010111011110111000001101001110101001011121111211222112221122121211212122222221122212121212111222121121211211121111111111111111111", "positions_angstrom": [[3.687, 0.996, 13.871], [1.403, 2.627, 16.525], [1.118, 1.374, 14.284], [1.158, 9.436, 7.11], [10.282, 9.322, 7.916], [7.512, 1.943, 15.44], [1.434, 2.954, 9.897], [3.871, 9.848, 6.424], [2.384, 1.875, 13.44], [7.702, 5.45, 6.376], [3.699, 0.248, 9.305], [4.258, 6.872, 10.987], [1.098, 5.19, 11.058], [0.439, 6.099, 12.236], [5.282, 3.72, 13.035], [7.543, 3.291, 14.481], [6.388, 6.367, 6.176], [10.225, 1.089, 10.706], [8.786, 3.986, 8.769], [4.925, 8.612, 6.254], [10.245, 4.688, 8.851], [4.45, 1.598, 8.746], [5.206, 7.167, 6.937], [8.066, 10.304, 10.907], [5.641, 7.363, 8.502], [8.546, 9.056, 5.336], [3.483, 7.069, 12.412], [4.771, 2.083, 7.232], [7.656, 3.997, 5.641], [1.135, 4.505, 9.587], [1.164, 9.407, 5.498], [3.706, 4.853, 7.832], [9.131, 0.048, 5.739], [4.793, 5.041, 9.112], [3.899, 6.18, 6.897], [8.236, 3.525, 10.148], [9.299, 10.493, 7.369], [7.794, 6.435, 11.978], [7.069, 2.114, 12.209], [2.919, 5.834, 16.71], [9.624, 7.906, 7.456], [9.659, 9.973, 10.87], [1.798, 7.186, 12.353], [6.904, 3.514, 12.985], [4.521, 10.231, 10.583], [0.422, 7.996, 5.09], [2.11, 0.481, 9.628], [6.806, 6.439, 10.652], [5.397, 6.41, 9.818], [3.931, 3.467, 7.0], [6.352, 2.299, 7.1], [4.395, 0.877, 6.189], [0.125, 0.099, 5.032], [2.744, 9.601, 5.239], [7.354, 7.636, 13.001], [1.304, 1.511, 10.527], [9.46, 7.758, 5.82], [10.224, 9.376, 12.224], [7.792, 2.586, 6.446], [8.871, 6.288, 5.6], [7.587, 4.934, 12.612], [4.23, 3.94, 15.379], [6.659, 0.728, 14.784], [8.246, 1.367, 5.457], [3.999, 4.277, 13.787], [8.867, 2.793, 7.658], [3.855, 3.744, 17.96], [2.251, 5.004, 8.531], [7.91, 5.144, 7.981], [4.194, 4.822, 16.755], [3.472, 9.816, 8.012], [10.264, 9.286, 9.531], [1.784, 2.475, 18.436], [2.04, 1.374, 11.947], [1.508, 9.497, 23.965], [3.804, 5.849, 13.493], [8.611, 7.886, 18.197], [9.066, 1.859, 15.853], [6.628, 2.451, 16.745], [6.75, 5.998, 23.967], [3.175, 9.509, 20.213], [3.554, 5.914, 20.072], [1.822, 7.746, 22.148], [9.565, 9.501, 23.915], [9.562, 6.006, 23.922], [5.496, 0.09, 18.016], [0.409, 2.468, 19.899], [5.603, 0.749, 23.536], [4.352, 4.256, 21.955], [8.194, 6.002, 22.446], [6.18, 7.395, 18.882], [4.602, 7.9, 19.932], [4.352, 0.749, 21.95], [7.078, 4.251, 22.152], [7.535, 6.005, 18.092], [7.077, 0.75, 22.151], [5.75, 2.262, 19.84], [4.308, 6.009, 23.913], [8.544, 5.994, 20.078], [8.517, 5.961, 16.305], [5.606, 4.25, 23.539], [4.544, 0.638, 19.813], [7.076, 7.75, 22.154], [4.642, 4.021, 19.911], [1.826, 0.749, 22.148], [9.605, 0.75, 21.961], [9.564, 2.5, 23.916], [6.751, 9.5, 23.968], [1.823, 4.252, 22.142], [2.94, 9.498, 22.432], [4.309, 9.501, 23.905], [9.769, 0.679, 19.805], [1.961, 9.554, 18.358], [0.36, 0.748, 23.543], [9.604, 4.252, 21.963], [5.602, 7.75, 23.54], [0.514, 9.531, 19.953], [0.36, 4.249, 23.543], [8.478, 9.433, 20.29], [0.358, 7.747, 23.546], [0.573, 0.651, 18.059], [1.507, 5.995, 23.966], [8.191, 0.717, 18.478], [1.507, 2.502, 23.959], [3.204, 2.579, 20.266], [6.368, 4.534, 19.046], [7.365, 2.657, 18.653], [2.943, 6.0, 22.434], [8.192, 9.5, 22.444], [4.31, 2.501, 23.904], [9.973, 4.361, 19.873], [6.751, 2.5, 23.963], [2.812, 9.639, 16.344], [1.016, 4.472, 18.356], [8.195, 2.5, 22.442], [9.873, 7.813, 19.81], [2.942, 2.502, 22.43], [0.619, 6.132, 20.161], [8.495, 2.573, 20.34], [9.605, 7.747, 21.962], [0.845, 7.766, 18.155], [2.008, 6.225, 18.611], [7.102, 9.379, 18.562], [4.352, 7.748, 21.952], [5.785, 9.536, 20.221], [6.688, 8.716, 16.517], [0.227, 5.57, 13.743], [0.255, 0.89, 16.045], [3.937, 8.377, 13.272], [2.649, 3.475, 13.421], [10.114, 4.186, 15.675], [8.574, 8.099, 15.207], [3.103, 0.882, 18.363], [8.787, 4.12, 18.182], [8.276, 1.792, 10.754], [5.999, 10.215, 12.354], [4.391, 1.264, 16.197], [4.51, 7.906, 16.021], [5.532, 5.722, 16.828], [9.439, 6.586, 11.709], [1.516, 9.464, 13.707], [10.408, 9.497, 15.392], [3.418, 7.89, 18.303]]}, "structure_after_r2SCAN": {"cell_angstrom": [10.5, 10.5, 29.0], "elements": "O O O O Si Si O Si Si Si Si O O Si O O O O Si O O O Si O O O Si Si O Si Si Si Si O O O O Si O O O Si O Si O O O O Si O O O O O O Si Si O Si O O O O O Si O O O O Si O O Hf O O O O O O O O O O O O O O Hf O Hf O Hf O O Hf O O O O O Hf Hf O Hf O O O O O Hf O Hf Hf Hf O Hf O Hf O Hf O O O O O O Hf Hf Hf O Hf O O O Hf Hf Hf O O O O Hf Hf O O O O Mg O O Ac Ac O O Mg Ac Ac Ac O O Ac O O", "tags": "1110011010111111010010010010010001010111011110111000001101001110101001011121111211222112221122121211212122222221122212121212111222121121211211121111111111111111111", "positions_angstrom": [[3.26, 0.98, 13.788], [1.785, 2.134, 16.267], [0.687, 1.631, 13.988], [1.158, 9.436, 7.11], [10.282, 9.322, 7.916], [7.455, 1.737, 15.198], [1.213, 2.829, 9.448], [3.871, 9.848, 6.424], [2.093, 2.015, 13.33], [7.702, 5.45, 6.376], [3.708, 0.237, 9.306], [4.341, 6.77, 10.926], [1.132, 4.918, 11.065], [0.496, 5.993, 12.123], [5.211, 3.596, 12.648], [7.404, 3.072, 14.251], [6.388, 6.367, 6.176], [10.214, 0.996, 10.655], [8.786, 3.986, 8.769], [4.925, 8.612, 6.254], [10.191, 4.81, 8.838], [4.45, 1.598, 8.746], [5.206, 7.167, 6.937], [8.117, 10.149, 10.74], [5.641, 7.363, 8.502], [8.546, 9.056, 5.336], [3.569, 6.953, 12.338], [4.771, 2.083, 7.232], [7.656, 3.997, 5.641], [1.087, 4.447, 9.492], [1.164, 9.407, 5.498], [3.706, 4.853, 7.832], [9.131, 0.048, 5.739], [4.832, 4.98, 9.054], [3.899, 6.18, 6.897], [8.295, 3.457, 10.142], [9.299, 10.493, 7.369], [7.852, 6.251, 11.827], [7.029, 1.935, 11.97], [3.146, 5.482, 16.451], [9.624, 7.906, 7.456], [9.708, 9.87, 10.833], [1.893, 7.044, 12.212], [6.846, 3.339, 12.73], [4.526, 10.17, 10.548], [0.422, 7.996, 5.09], [2.122, 0.408, 9.669], [6.886, 6.296, 10.503], [5.452, 6.329, 9.753], [3.931, 3.467, 7.0], [6.352, 2.299, 7.1], [4.395, 0.877, 6.189], [0.125, 0.099, 5.032], [2.744, 9.601, 5.239], [7.422, 7.466, 12.829], [1.239, 1.528, 10.366], [9.46, 7.758, 5.82], [10.241, 9.25, 12.188], [7.792, 2.586, 6.446], [8.871, 6.288, 5.6], [7.583, 4.769, 12.466], [4.474, 3.643, 15.1], [6.611, 0.515, 14.533], [8.246, 1.367, 5.457], [4.051, 4.148, 13.595], [8.867, 2.793, 7.658], [4.062, 3.389, 17.689], [2.251, 5.004, 8.531], [7.91, 5.144, 7.981], [4.423, 4.477, 16.498], [3.472, 9.816, 8.012], [10.366, 9.211, 9.513], [1.966, 2.094, 18.213], [1.981, 1.773, 11.753], [1.731, 9.106, 23.666], [3.951, 5.765, 13.442], [8.8, 7.47, 17.934], [8.995, 1.664, 15.688], [6.59, 2.151, 16.547], [6.974, 5.608, 23.669], [3.372, 9.117, 19.96], [3.742, 5.541, 19.787], [2.046, 7.356, 21.85], [9.789, 9.111, 23.617], [9.785, 5.615, 23.624], [5.568, -0.442, 17.695], [0.579, 2.106, 19.67], [5.826, 0.358, 23.238], [4.576, 3.865, 21.656], [8.418, 5.611, 22.147], [6.326, 7.047, 18.538], [4.774, 7.536, 19.624], [4.576, 0.358, 21.651], [7.302, 3.86, 21.854], [7.689, 5.631, 17.773], [7.301, 0.359, 21.853], [5.924, 1.854, 19.496], [4.532, 5.618, 23.614], [8.733, 5.612, 19.848], [8.683, 5.557, 16.039], [5.83, 3.86, 23.241], [4.739, 0.21, 19.502], [7.3, 7.36, 21.856], [4.852, 3.625, 19.606], [2.049, 0.358, 21.849], [9.828, 0.36, 21.663], [9.788, 2.109, 23.618], [6.975, 9.11, 23.669], [2.046, 3.862, 21.844], [3.164, 9.107, 22.133], [4.533, 9.111, 23.606], [9.933, 0.3, 19.503], [2.092, 9.181, 17.968], [0.583, 0.358, 23.244], [9.827, 3.862, 21.664], [5.826, 7.359, 23.242], [0.692, 9.149, 19.621], [0.584, 3.858, 23.245], [8.678, 9.048, 20.006], [0.581, 7.357, 23.248], [0.688, 0.347, 17.802], [1.73, 5.604, 23.668], [8.341, 0.334, 18.186], [1.731, 2.112, 23.66], [3.391, 2.202, 19.987], [6.58, 4.16, 18.816], [7.555, 2.288, 18.34], [3.166, 5.609, 22.136], [8.416, 9.11, 22.145], [4.533, 2.11, 23.605], [10.156, 3.989, 19.57], [6.975, 2.109, 23.665], [2.929, 9.293, 16.048], [1.195, 4.076, 18.04], [8.418, 2.109, 22.144], [10.063, 7.426, 19.504], [3.165, 2.111, 22.131], [0.819, 5.745, 19.86], [8.663, 2.172, 20.055], [9.828, 7.356, 21.663], [1.001, 7.354, 17.829], [2.196, 5.851, 18.306], [7.281, 8.989, 18.218], [4.575, 7.358, 21.653], [5.993, 9.148, 19.943], [7.013, 8.345, 16.216], [0.217, 5.638, 13.678], [0.201, 0.683, 15.829], [4.038, 8.272, 13.172], [2.536, 3.584, 13.456], [10.33, 3.843, 15.386], [8.934, 7.693, 14.89], [3.233, 0.472, 18.133], [8.973, 3.747, 17.906], [8.269, 1.649, 10.541], [6.163, 9.949, 12.19], [4.36, 1.012, 15.942], [4.771, 7.62, 15.782], [5.766, 5.358, 16.591], [9.495, 6.41, 11.541], [1.697, 9.432, 13.542], [10.619, 9.326, 15.25], [3.546, 7.55, 18.025]]}, "run_times": ["melt and quench of 2 cells with the learned potential PET-MAD, 64 runs (163 atoms): 2,132 to 4,833 s each on 4 vCPUs (AMD EPYC, Intel Xeon).", "r²SCAN relaxation, 127 runs (163 atoms): 269 to 2,180 s each on 16 vCPUs (AMD EPYC, Intel Xeon).", "HSE06 single point, 4 runs (163 atoms): 701 to 1,604 s each on 16 vCPUs (AMD EPYC, Intel Xeon)."]}